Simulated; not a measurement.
{"formula": "BaSi7N10", "space_group": "Pc", "property": "spin–orbit splittings at the band edges", "method": {"name": "r²SCAN with spin–orbit coupling", "program": "dft", "known_error": "In our tests on 11 semiconductors with no atom heavier than tellurium, r²SCAN's split-off energies were typically 5% under the measured ones (in Carrier and Wei, arXiv:cond-mat/0403409), while its gaps are usually too narrow, and its spin splittings have had only one test against measurement (Sakano et al., arXiv:1205.3005)."}, "notes": ["The bands, and so the gap, were made self-consistent with spin–orbit coupling, with no atom moved.", "Coordinates of k are in the reciprocal axes of the conventional cell.", "The remaining notes are on the crystal's structure and ground state.", "The gap in r²SCAN is typically 20 to 30% too narrow, by our tests."], "values": {"r²SCAN_gap_without_the_coupling_eV": 4.48, "r²SCAN_gap_with_the_coupling_eV": 4.49, "valence_top_at": "zone-boundary point k = (0.5, 0.5, 0)", "conduction_bottom_at": "Γ", "valence_spin_splitting_meV": 0, "valence_spin_splitting_coefficient_α_eV_Å": "under 0.05", "conduction_spin_splitting_meV": 0, "conduction_spin_splitting_coefficient_α_eV_Å": "under 0.05"}, "structure": {"cell": {"a": 6.872, "b": 6.718, "c": 9.626, "beta": 106.22}, "sites": [["Ba", "2a", 0.0003, 0.0946, 0.0009], ["Si", "2a", 0.1103, 0.3759, 0.3648], ["Si", "2a", 0.2932, 0.3654, 0.6798], ["Si", "2a", 0.4202, 0.0269, 0.3442], ["Si", "2a", 0.476, 0.3713, 0.9851], ["Si", "2a", 0.603, 0.0276, 0.6563], ["Si", "2a", 0.6635, 0.3814, 0.2888], ["Si", "2a", 0.8508, 0.3939, 0.5996], ["N", "2a", 0.0718, 0.3884, 0.5407], ["N", "2a", 0.2154, 0.159, 0.3417], ["N", "2a", 0.2559, 0.4156, 0.8487], ["N", "2a", 0.3914, 0.1325, 0.6964], ["N", "2a", 0.4615, 0.4628, 0.1487], ["N", "2a", 0.5138, 0.1171, 0.0003], ["N", "2a", 0.6379, 0.1307, 0.3071], ["N", "2a", 0.6744, 0.4997, 0.9486], ["N", "2a", 0.801, 0.1677, 0.6546], ["N", "2a", 0.881, 0.4223, 0.2352]], "relaxed_in": "r²SCAN", "starting_structure": "a calculated one from the Materials Project"}, "ground_state": {"method": "r²SCAN", "program": "dft", "energy_above_hull_meV_per_atom": 0, "magnetic_order": "none"}, "notes_on_the_results": {"notes": ["Without the coupling, neither edge is a threefold level that lies clear of the other bands, so no split-off energy is given.", "Spins at the valence edge: the band's two branches lie within 1 meV of each other. Near the zone-boundary point k = (0.5, 0.5, 0) they have no splitting that is linear in k, or one with a coefficient under 0.05 eV Å.", "Spins at the conduction edge: the band's two branches lie within 1 meV of each other. Near Γ they have no splitting that is linear in k, or one with a coefficient under 0.05 eV Å."]}, "run_times": {"this_property": ["r²SCAN+SOC single point with band energies (36 atoms, 24 k-points, with a search for the band edges over many further k-points): 19 min on 16 vCPUs (AMD EPYC)."]}}